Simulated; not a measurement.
{"conductor": "RuAl (CsCl type)", "boundary": "Σ3 (112)[1-10] symmetric tilt boundary", "disorientation_deg": 60.0, "guest": "S in place of Al", "series": ["The resistance that guests add to the Σ3 (112)[1-10] symmetric tilt boundary of RuAl (CsCl type)", "The resistance that S adds to conductors' grain boundaries"], "method": "Landauer transmission at zero bias between two semi-infinite perfect crystals, from plane-wave PAW DFT in our DFT code, in r²SCAN, PBEsol and LAK (the meta-GGA of Lebeda, Aschebrock and Kümmel), all on one structure. The junction's potential comes from a slab of 78 atoms, with about 15 Å or more of each crystal, k-points that span 38 Å or more, a Gaussian smearing of 0.1 eV and no search for lower electronic states. Each crystal's potential comes from a bulk run of its own. The plane waves fade out smoothly around 450 eV in r²SCAN, 360 eV in PBEsol and 570 eV in LAK. The conductance per area, G, is averaged over the electrons' energies at 300 K, with the atoms at rest, and is summed over 818 inequivalent k-points in r²SCAN, which the program refined. With G₁ and G₂ the perfect crystals' ballistic conductances, the specific resistance is 1/G − (1/G₁ + 1/G₂)/2, a formula that takes the arriving electrons' directions to be randomised. 1 fΩ m² is 10⁻¹⁵ Ω m². Those sizes and methods are of the cell with 4.59 guests per nm². The clean boundary has the same cutoffs, in its own repeat.", "structure_found_by": "The clean boundary is flat, ordered and at 0 K. 1,492 trials on interatomic potentials, ranked by the learned potential PET-MAD, proposed its forms, at the crystal's own composition. r²SCAN relaxed the best in a periodic bicrystal, whose boundaries are about 14 Å apart, and this is the lowest that ended soundly, or the simplest that ties with it. It was then set between two perfect crystals at r²SCAN's lattice, which were held at the offset of that bicrystal's grains, and r²SCAN relaxed the 18 Å between them again, in a slab with about 7 Å or more of each. At 1.15 guests per nm², a learned potential proposed the guest's sites, r²SCAN relaxed 3 of them, and the lowest sound one was taken. Each denser cell starts from that site in a smaller repeat, with no new search, so it needn't be the lowest form at its coverage, and whether it would form wasn't calculated. Every cell was relaxed as a bicrystal with guests at one of its two boundaries, whose grains could part and slide, and then between perfect crystals as the clean one was. The guests are an ordered array, and not a random one. The dilute guest had no moment over 0.1 μB, so no cell has spin.", "tests": "On 15 ordered grain boundaries in 11 conductors, 25 Å of each crystal in the slab changed the resistance by at most 0.5%. Relaxing a region about 10 Å thicker around each of those boundaries changed its resistance by at most 2%. As a second code, SIESTA with TBtrans repeated 200 of our smaller ordered boundaries in PBEsol, on the same structures and by the same formula. Of those, 95 had a guest, and 183 were drawn at random. It gave no result on 2 more. Our DFT code's whole resistance differed from SIESTA's by a median 1.3%, and by at most 20%. In seven null tests, in which the guest was the host's own atom in a shaken supercell, the resistance came within 1.5% of the clean boundary's, and our margin for a real change is twice that. Without the refined run, what the guests add in the main method moved by a median 0.2% of the clean boundary's resistance, and by at most 3%, in 51 cells of 19 cases. A null test at copper's coherent twin was then 3.6% off, so without that run the margin is 7% at a boundary that reflects under a tenth.", "lab_check": "We found no usable measurement of what a known amount of an impurity adds to a boundary's resistance. On elemental metals' clean boundaries this method missed its lab check, as in earlier studies, since real polycrystals resisted up to several times as much.", "the_dilute_site": {"about": "In r²SCAN, PBEsol and RPBE, on r²SCAN's structures, scaled to each method's lattice, at a fixed length and at 0 K. A negative energy favours the boundary over the guest's lowest such site in the bulk. In 20 tests, twice the area moved such an energy by about 0.04 eV on average (3 to 6% of the mean size), and by 0.2 eV at most. The lab check above isn't of these energies.", "sort": "in place of Al", "distance_from_the_boundary's_plane_A": 1.48, "segregation_energy_eV": {"r²SCAN": -0.25, "PBEsol": -0.25, "RPBE": -0.33}}, "by_coverage": [{"guests_per_nm2": 1.15, "guests'_spacing_along_their_rows_and_between_those_A": [9.9, 8.8], "doubts": ["Some of these results are doubtful; see the notes after them."], "results": {"r²SCAN": {"specific_resistance_fOhm_m2": 0.681, "conductance_per_fOhm_m2": 0.7061, "perfect_crystal's_ballistic_conductance_per_fOhm_m2": 1.36, "percent_of_channels_reflected": 48.1, "program's_estimate_of_the_k_sum's_error_in_the_conductance_percent": 0.8}, "PBEsol": {"specific_resistance_fOhm_m2": 0.647, "conductance_per_fOhm_m2": 0.7251, "perfect_crystal's_ballistic_conductance_per_fOhm_m2": 1.37, "percent_of_channels_reflected": 46.9, "program's_estimate_of_the_k_sum's_error_in_the_conductance_percent": 0.9}, "LAK": {"specific_resistance_fOhm_m2": 0.723, "conductance_per_fOhm_m2": 0.6865, "perfect_crystal's_ballistic_conductance_per_fOhm_m2": 1.36, "percent_of_channels_reflected": 49.7, "program's_estimate_of_the_k_sum's_error_in_the_conductance_percent": 0.7}}, "clean_boundary's_specific_resistance_fOhm_m2": {"r²SCAN": 0.655, "PBEsol": 0.622, "LAK": 0.697}, "added_resistance_fOhm_m2": {"r²SCAN": 0.026, "PBEsol": 0.025, "LAK": 0.026}, "added_as_percent_of_the_clean": {"r²SCAN": 4, "PBEsol": 4, "LAK": 4}, "agreement": "All 3 methods with a value have it raise the resistance, by 4%.", "in_r²SCAN": {"guest's_neighbours_within_1.25_times_its_shortest_bonds_A": {"Ru": [2.32, 2.36, 2.37, 2.37, 2.64, 2.65, 2.65], "Al": [2.84]}, "widening_over_the_clean_boundary_A": 0.0, "grains'_slide_from_the_start_A": 0.04, "largest_change_in_a_distance_under_3.5_A_from_the_start_A": 0.02, "guest's_Bader_charge_e": -0.65}, "notes_on_the_results": {"doubts": ["In r²SCAN and PBEsol and LAK this cell or the clean one lacks the second, refined self-consistent run, so their difference is less sure."]}}, {"guests_per_nm2": 2.29, "guests'_spacing_along_their_rows_and_between_those_A": [6.7, 6.5], "doubts": ["Some of these results are doubtful; see the notes after them."], "results": {"r²SCAN": {"specific_resistance_fOhm_m2": 0.807, "conductance_per_fOhm_m2": 0.6501, "perfect_crystal's_ballistic_conductance_per_fOhm_m2": 1.37, "percent_of_channels_reflected": 52.5, "program's_estimate_of_the_k_sum's_error_in_the_conductance_percent": 0.7}, "PBEsol": {"specific_resistance_fOhm_m2": 0.771, "conductance_per_fOhm_m2": 0.6657, "perfect_crystal's_ballistic_conductance_per_fOhm_m2": 1.37, "percent_of_channels_reflected": 51.3, "program's_estimate_of_the_k_sum's_error_in_the_conductance_percent": 0.7}, "LAK": {"specific_resistance_fOhm_m2": 0.85, "conductance_per_fOhm_m2": 0.6317, "perfect_crystal's_ballistic_conductance_per_fOhm_m2": 1.36, "percent_of_channels_reflected": 53.7, "program's_estimate_of_the_k_sum's_error_in_the_conductance_percent": 0.6}}, "clean_boundary's_specific_resistance_fOhm_m2": {"r²SCAN": 0.655, "PBEsol": 0.622, "LAK": 0.697}, "added_resistance_fOhm_m2": {"r²SCAN": 0.152, "PBEsol": 0.149, "LAK": 0.154}, "added_as_percent_of_the_clean": {"r²SCAN": 23, "PBEsol": 24, "LAK": 22}, "agreement": "All 3 methods with a value have it raise the resistance, by 22% to 24%.", "in_r²SCAN": {"guest's_neighbours_within_1.25_times_its_shortest_bonds_A": {"Ru": [2.32, 2.39, 2.39, 2.39, 2.6, 2.62, 2.62], "Al": [2.82]}, "widening_over_the_clean_boundary_A": 0.0, "grains'_slide_from_the_start_A": 0.09, "largest_change_in_a_distance_under_3.5_A_from_the_start_A": 0.17, "guest's_Bader_charge_e": -0.65}, "notes_on_the_results": {"doubts": ["In r²SCAN and PBEsol and LAK this cell or the clean one lacks the second, refined self-consistent run, so their difference is less sure."]}}, {"guests_per_nm2": 4.59, "guests'_spacing_along_their_rows_and_between_those_A": [4.2, 5.2], "doubts": ["Some of these results are doubtful; see the notes after them."], "results": {"r²SCAN": {"specific_resistance_fOhm_m2": 0.956, "conductance_per_fOhm_m2": 0.5925, "perfect_crystal's_ballistic_conductance_per_fOhm_m2": 1.37, "percent_of_channels_reflected": 56.7, "program's_estimate_of_the_k_sum's_error_in_the_conductance_percent": 0.5}, "PBEsol": {"specific_resistance_fOhm_m2": 0.936, "conductance_per_fOhm_m2": 0.6, "perfect_crystal's_ballistic_conductance_per_fOhm_m2": 1.37, "percent_of_channels_reflected": 56.1, "program's_estimate_of_the_k_sum's_error_in_the_conductance_percent": 0.6}, "LAK": {"specific_resistance_fOhm_m2": 0.983, "conductance_per_fOhm_m2": 0.5828, "perfect_crystal's_ballistic_conductance_per_fOhm_m2": 1.36, "percent_of_channels_reflected": 57.3, "program's_estimate_of_the_k_sum's_error_in_the_conductance_percent": 0.6}}, "clean_boundary's_specific_resistance_fOhm_m2": {"r²SCAN": 0.655, "PBEsol": 0.622, "LAK": 0.697}, "added_resistance_fOhm_m2": {"r²SCAN": 0.301, "PBEsol": 0.314, "LAK": 0.286}, "added_as_percent_of_the_clean": {"r²SCAN": 46, "PBEsol": 50, "LAK": 41}, "agreement": "All 3 methods with a value have it raise the resistance, by 41% to 50%.", "in_r²SCAN": {"guest's_neighbours_within_1.25_times_its_shortest_bonds_A": {"Ru": [2.3, 2.3, 2.51, 2.52, 2.61, 2.61, 2.87], "Al": [2.78]}, "widening_over_the_clean_boundary_A": 0.0, "grains'_slide_from_the_start_A": 0.08, "largest_change_in_a_distance_under_3.5_A_from_the_start_A": 0.14, "guest's_Bader_charge_e": -0.65}, "notes_on_the_results": {"doubts": ["In r²SCAN and PBEsol and LAK this cell or the clean one lacks the second, refined self-consistent run, so their difference is less sure."]}}], "the_boundary": {"about": "In r²SCAN, for the clean boundary in the periodic bicrystal. A bond joins unlike atoms within 3.23 Å. An atom is disturbed if its neighbours lie, as a root mean square, over a tenth of the shortest bond from their places in either grain.", "lattice_constants_A": [2.983, 2.983, 2.983], "energy_J_m2": 0.633, "excess_volume_A3_per_A2": 0.14, "repeat's_area_A2": 21.8, "the_boundary's_plane_is": "a mirror", "disturbed_atoms_per_nm2": 27.5, "net_bonds_missing_per_nm2": 9.2, "shortest_distances_A": {"bicrystal": {"Al–Al": 2.72, "Al–Ru": 2.53, "Ru–Ru": 2.51}, "bulk": {"Al–Al": 2.98, "Al–Ru": 2.58, "Ru–Ru": 2.98}}}, "structure_at_4.59_guests_per_nm2": {"guest's_place_among_the_atoms_between_counted_from_0": 12, "repeat_in_the_plane_A": [[4.2186, 0.0, 0.0], [0.0, 5.1668, 0.0]], "lower_crystal": {"fills_the_heights_below_A": 4.328, "vectors_A": [[4.2186, 0.0, 0.0], [0.0, 5.1668, 0.0], [-2.1093, 1.7223, 1.2178]], "atoms_A": [["Ru", 1.055, 0.003, 4.937], ["Al", 1.055, 0.864, 7.373]]}, "atoms_between_A": [["Al", 1.055, 2.574, 4.939], ["Ru", 1.055, -0.009, 4.932], ["Al", 3.164, 4.295, 6.157], ["Ru", 3.164, 1.714, 6.157], ["Al", 1.055, 0.848, 7.359], ["Ru", 1.055, 3.423, 7.383], ["Ru", 3.164, 0.012, 8.587], ["Al", 3.164, 2.599, 8.606], ["Al", 1.055, 4.371, 9.749], ["Ru", 1.055, 1.801, 9.884], ["Al", 3.164, 0.759, 10.945], ["Ru", 3.165, 3.403, 11.192], ["S", 1.054, 2.383, 12.109], ["Ru", 1.055, 0.085, 12.219], ["Ru", 3.164, 1.734, 13.497], ["Al", 3.164, 4.389, 13.619], ["Ru", 1.055, 0.148, 14.815], ["Al", 1.054, 2.704, 14.873], ["Ru", 3.164, 3.547, 15.985], ["Al", 3.164, 0.97, 16.048], ["Al", 1.054, 4.383, 17.257], ["Ru", 1.054, 1.805, 17.272], ["Al", 3.164, 2.675, 18.452], ["Ru", 3.164, 0.083, 18.464], ["Ru", 1.054, 3.522, 19.689], ["Al", 1.054, 0.937, 19.692], ["Al", 3.163, 4.398, 20.901], ["Ru", 3.163, 1.814, 20.9], ["Al", 1.054, 2.669, 22.124], ["Ru", 1.054, 0.088, 22.122]], "upper_crystal": {"fills_the_heights_above_A": 22.73, "vectors_A": [[-4.2186, 0.0, 0.0], [0.0, -5.1668, 0.0], [2.1093, -1.7223, 1.2178]], "atoms_A": [["Ru", 3.163, 1.814, 20.904], ["Al", 3.163, 0.953, 23.339]]}}, "run_times": ["r²SCAN relaxation between two leads, in our DFT code (54 atoms): 11 s on one H200.", "r²SCAN relaxation of a bicrystal and its third vector, in our DFT code, 2 runs (88 to 176 atoms): 47 to 147 s each on 32 vCPUs (AMD EPYC, Intel Xeon).", "r²SCAN relaxation of a bicrystal and its third vector, in our DFT code, 2 runs (88 to 176 atoms): 8 to 10 s each on one H200.", "r²SCAN relaxation between two leads, in our DFT code, 2 runs (108 to 216 atoms): 16 to 18 s each on one H100.", "r²SCAN transmission in our DFT code, 3 runs (78 to 312 atoms): 56 to 189 s each on one H100.", "PBEsol transmission in our DFT code, 3 runs (78 to 312 atoms): 55 to 188 s each on one H100.", "LAK transmission in our DFT code, 3 runs (78 to 312 atoms): 61 to 309 s each on one H100.", "r²SCAN transmission in our DFT code (78 atoms): 172 s on 32 vCPUs (AMD EPYC).", "PBEsol transmission in our DFT code (78 atoms): 388 s on 32 vCPUs (Intel Xeon).", "LAK transmission in our DFT code (78 atoms): 343 s on 32 vCPUs (Intel Xeon).", "r²SCAN relaxation of a bicrystal and its third vector, in our DFT code, 2 runs (44 atoms): 29 to 69 s each on 16 vCPUs (AMD EPYC, Intel Xeon).", "r²SCAN relaxation between two leads, in our DFT code (54 atoms): 38 s on 32 vCPUs (AMD EPYC)."]}